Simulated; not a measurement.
{"series": "Capture at the (+2/+1) level of F_O in bixbyite In₂O₃, alone and with a neighbouring defect", "what_changes": "the neighbour", "about": "These values are gathered from the members' own records, and the series may have further members that aren't given here. A pair of members is compared in the methods that have both. The methods disagree on it if two put it in opposite orders, each by more than any stated margin, and it's otherwise too close to tell if one is within that margin. Signs are counted likewise. A percentage is null where the mean size is within the margin. Agreement between methods doesn't show that they're right.", "quantities": [{"quantity": "the level above the valence band, in eV", "methods_and_checks": ["DFT, in supercells of 120 to 224 sites, with the screened hybrid HSE06, r²SCAN with 1/ε∞ of exact exchange (DD-r²SCAN), the middle-range hybrid HISS and plain r²SCAN. Each has its own band edges and its own curves, along the line between the two charges' minima. A small v is a vacancy. HSE06's levels passed their lab check, missing 55 measured ones, mostly in Si, Ge and GaN, by 0.13 eV on average (10% of the gap), while HISS's and r²SCAN's failed it. HSE06's differences within a host missed by 0.14 eV, nearly their own mean size, its only three in oxides were about 0.4 eV too shallow, and no gate oxide or silicon nitride was checked."], "members": [{"member": "F_O–v_In", "note": "It lies on site 2 of In's 2 kinds (6 O at a mean 2.19 Å in the crystal). Its own record has further notes. It's outside the gap in r²SCAN."}, {"member": "F_O–v_O", "note": "Its own record has further notes.", "HSE06": 2.26, "DD-r²SCAN": 2.8, "HISS": 2.89, "r²SCAN": 1.49}, {"member": "C_O–F_O", "note": "+2 is never the stable charge. Its own record has further notes.", "HSE06": 2.26, "DD-r²SCAN": 2.81, "HISS": 2.85, "r²SCAN": 1.54}]}, {"quantity": "the mean of the two charges' relaxation energies, in eV", "methods_and_checks": ["DFT, in supercells of 120 to 224 sites, with the screened hybrid HSE06, r²SCAN with 1/ε∞ of exact exchange (DD-r²SCAN), the middle-range hybrid HISS and plain r²SCAN. Each has its own band edges and its own curves, along the line between the two charges' minima. A small v is a vacancy. These missed their lab check: 20 in HSE06, mostly in GaN, were too large by 0.17 eV on average (53% of their mean), as an offset and not a factor, though changes within a host were good to 28%."], "members": [{"member": "F_O–v_In", "note": "It lies on site 2 of In's 2 kinds (6 O at a mean 2.19 Å in the crystal). Its own record has further notes. r²SCAN's rests on an extended curve.", "HSE06": 0.99, "DD-r²SCAN": 1.12, "HISS": 1.23, "r²SCAN": 0.56}, {"member": "F_O–v_O", "note": "Its own record has further notes. HSE06's, DD-r²SCAN's, HISS's and r²SCAN's rest on an extended curve.", "HSE06": 0.62, "DD-r²SCAN": 0.68, "r²SCAN": 0.45}, {"member": "C_O–F_O", "note": "+2 is never the stable charge. Its own record has further notes. r²SCAN's rests on an extended curve.", "HSE06": 1.01, "HISS": 1.24, "r²SCAN": 0.87}]}, {"quantity": "the classical barrier to capturing an electron, in eV, where the level is in the gap and the curves give one under 2.5", "methods_and_checks": ["DFT, in supercells of 120 to 224 sites, with the screened hybrid HSE06, r²SCAN with 1/ε∞ of exact exchange (DD-r²SCAN), the middle-range hybrid HISS and plain r²SCAN. Each has its own band edges and its own curves, along the line between the two charges' minima. A small v is a vacancy. These missed their lab check: half of 16 in HSE06 were 0.12 to 2.3 eV where the measured activation energy is under 0.09, so a high one doesn't show that the real capture is slow."], "members": [{"member": "F_O–v_In", "note": "It lies on site 2 of In's 2 kinds (6 O at a mean 2.19 Å in the crystal). Its own record has further notes."}, {"member": "F_O–v_O", "note": "Its own record has further notes. HSE06's, DD-r²SCAN's, HISS's and r²SCAN's rest on an extended curve.", "HISS": 0.0, "r²SCAN": 0.03}, {"member": "C_O–F_O", "note": "+2 is never the stable charge. Its own record has further notes.", "DD-r²SCAN": 0.05, "HISS": 0.07}]}, {"quantity": "the classical barrier to capturing a hole, in eV, where the level is in the gap and the curves give one under 2.5", "methods_and_checks": ["DFT, in supercells of 120 to 224 sites, with the screened hybrid HSE06, r²SCAN with 1/ε∞ of exact exchange (DD-r²SCAN), the middle-range hybrid HISS and plain r²SCAN. Each has its own band edges and its own curves, along the line between the two charges' minima. A small v is a vacancy. These missed their lab check: half of 16 in HSE06 were 0.12 to 2.3 eV where the measured activation energy is under 0.09, so a high one doesn't show that the real capture is slow."], "members": [{"member": "F_O–v_In", "note": "It lies on site 2 of In's 2 kinds (6 O at a mean 2.19 Å in the crystal). Its own record has further notes. HSE06's and DD-r²SCAN's rest on an extended curve.", "HSE06": 0.04, "DD-r²SCAN": 0.0, "HISS": 0.0}, {"member": "F_O–v_O", "note": "Its own record has further notes."}, {"member": "C_O–F_O", "note": "+2 is never the stable charge. Its own record has further notes. HSE06's, DD-r²SCAN's, HISS's and r²SCAN's rest on an extended curve."}]}]}